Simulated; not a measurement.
{"formula": "Nb12O29", "space_group": "C2/m", "property": "core-level shift in X-ray photoemission", "of": {"line": "Nb 3d", "reference": "niobium, in space group 229"}, "method": {"name": "r²SCAN without spin–orbit coupling, with a core electron lifted to the Fermi level on one atom in a supercell of 123 atoms, and the valence electrons relaxed (ΔSCF). Our own script subtracts the reference crystal's result", "program": "VASP 6.6.1", "known_error": "Our only tests on magnets were ten lines of Fe, Co, Ni, NiO, Co₃Sn₂S₂, CuBi₂O₄ and VN (to which r²SCAN gives moments), of which divalent Cu's lay 1.5 eV below the measured one, and the others from 0.7 below to 0.4 above, while in ionic oxides without moments most lines were about 1 eV too high."}, "notes": ["A positive shift is a higher binding energy than the reference's. The initial-state part is from the level's depth in the ground state, and the screening part is positive where the hole is screened less well than in the reference. Satellites, vibrations and surfaces are left out.", "The level's depth is from the crystal's own cell, and the screening part from two runs of the supercell with the same settings, with the hole and without. There the hole's atom is a species of its own, and the others may have softer PAW files.", "The reference was calculated at its measured structure.", "The remaining notes are on the crystal's structure and ground state.", "Without a U, r²SCAN can turn an insulating oxide or halide with moments into a metal.", "r²SCAN can give a metal moments that are too large, or that the real one lacks, and can choose the wrong order."], "caution": "Some of these results are doubtful; see the notes after them.", "structure": {"cell": {"a": 20.845, "b": 3.812, "c": 15.786, "beta": 113.1}, "sites": [["Nb", "4i", 0.0386, 0, 0.1305], ["Nb", "4i", 0.0669, 0, 0.6016], ["Nb", "4i", 0.1191, 0, 0.4032], ["Nb", "4i", 0.1447, 0, 0.871], ["Nb", "4i", 0.2228, 0, 0.1324], ["Nb", "4i", 0.3011, 0, 0.4002], ["O", "2a", 0, 0, 0], ["O", "4i", 0.031, 0, 0.4385], ["O", "4i", 0.0567, 0, 0.8672], ["O", "4i", 0.0771, 0, 0.2831], ["O", "4i", 0.0992, 0, 0.7235], ["O", "4i", 0.1377, 0, 0.1385], ["O", "4i", 0.1659, 0, 0.5729], ["O", "4i", 0.1895, 0, 0.0013], ["O", "4i", 0.2184, 0, 0.4163], ["O", "4i", 0.249, 0, 0.8586], ["O", "4i", 0.2704, 0, 0.2776], ["O", "4i", 0.3336, 0, 0.1396], ["O", "4i", 0.3664, 0, 0.5563], ["O", "4i", 0.4131, 0, 0.413], ["O", "4i", 0.4547, 0, 0.8508]], "relaxed_in": "r²SCAN", "starting_structure": "a calculated one from the Materials Project"}, "values": {"binding_energy_shift_eV": null, "counted_from": "the Fermi level", "reference_counted_from": "the Fermi level"}, "ground_state": {"method": "r²SCAN", "program": "our DFT code", "energy_above_hull_meV_per_atom": 0, "magnetic_order": "ferromagnetic", "kind_of_order_is_decided_in_this_method": false}, "notes_on_the_results": {"notes": ["A magnetic oxide or halide that has no gap here may be a false metal, whose orbitals can rearrange throughout the supercell once the hole lowers the symmetry, and so make the hole too cheap. In a cell of 41 atoms a hole's cost differs by 0.28 eV, for that reason or another, so these numbers aren't counted as this crystal's values.", "These are the figures that aren't counted. In eV, with the part from the screening of the hole in brackets, the sites' energies are Nb1 205.66 (+0.25), Nb2 206.20 (+0.16), Nb3 205.46 (−0.20), Nb4 205.57 (+0.00), Nb5 205.70 (+0.14) and Nb6 205.79 (−0.10). Their mean over the atoms is 205.73 eV, which is 3.43 higher than in niobium: +3.39 from the level's depth in the ground state, and +0.04 from the screening of the hole.", "The spins were started in the crystal's ferromagnetic order. The reference, niobium, is calculated with no moments allowed, so any shift includes what the moments themselves do. The hole changes its atom's valence moment from 0.0 to 0.5 μB at Nb3, from 0.0 to 0.6 μB at Nb4 and from 0.0 to 0.6 μB at Nb6. A real line then has satellites, and this is the energy of its best screened part.", "The remaining notes are on the crystal's structure and ground state.", "The magnetic order is undecided, since the lowest states are too close to rank with confidence.", "The ground state's Fermi level lies about 0.7 eV above a gap of about 2.2 eV, with 2 electrons between them for every 41 atoms."]}, "run_times": {"this_property": ["VASP, r²SCAN ground state with its core levels, 2 runs: 19 s (1 atom, 23×23×23 k-mesh) and 3.0 h (41 atoms, 225 k-points, spin-polarised) on 16 vCPUs.", "VASP, r²SCAN ΔSCF core-level binding energy from a ground state and a core-hole run, 13 runs: from 7.2 min (27 atoms, 4×4×4 k-mesh) to 7.9 h (123 atoms, 15 k-points, spin-polarised) on 16 vCPUs, summing to 23 h.", "Together these used 424 vCPU-hours.", "Its runs, timed or not, include those on its reference."]}}